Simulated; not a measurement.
{"material": "amorphous SiO₂/largely crystalline HfO₂ with an oxide layer of 75% Sn and 25% Y", "family": "dipole layers between amorphous silica and largely crystalline hafnia", "design": {"dopant": "Sn", "codopant": "Y", "share": 25}, "added_cations_1e14_per_cm2": {"Sn": 5.44, "Y": 1.81}, "method": "Learned potentials made this structure. NEP89 quenched the two films, and PET-MAD relaxed them, and then, with every mass set to 25 u, melted the middle of the stack at 5000 K, held it at 3200 K for 4.5 ps, cooled it to 1400 K in 9 ps and then to 100 K, and relaxed it. r²SCAN at 500 eV (PAW, Γ point, dipole correction) then relaxed it for up to 12 steps, towards 0.12 eV/Å. Atoms tagged 0 stayed where the potentials put them, and those tagged 2 moved as one body. The undoped stacks' and crystalline oxides' values were calculated beforehand in the DFT code, with the same PAW files. A threshold shift is the vacuum step of a blank, which is the same stack with a layer of HfO₂, less this stack's.", "check_against_measurements": "This method missed its check: for six elements, differences between mean shifts were 0.32 V off, where 0.25 was allowed and predicting no change gives 0.44. That supports a large change's direction, and not its size. The other quantities are unchecked. No measured shift was compared for Sn. Measured with Y alone, in other stacks: −0.14 V for 0.1 nm of its oxide, and −0.22 V for 0.7 nm (Zheng et al., IEEE Transactions on Electron Devices, 2022).", "limits": "There is no silicon channel, gate metal or fixed charge, and the layer was put at the interface by hand. The potentials have no explicit long-range electrostatics. PET-MAD's energies favour large dipoles more than r²SCAN's do, so it probably exaggerates differences between layers. The slab's free faces can set its gap. The melt's height is fixed by an assumed volume for each oxide, which the added thickness mostly repeats.", "note": "This is one small glass. Its step scatters from glass to glass by 0.6 to 1.2 V, depending on the layer, so only the mean of many is a prediction. A state's shares are as the DFT code divides it among the atoms, and another division would give other shares.", "zero_of_the_shifts": "The blank only adds HfO₂ to HfO₂, which should shift nothing, yet its vacuum step lies 0.26 ± 0.05 V from that of the stack with no layer, for an unknown cause. So the zero of these shifts is unsure by about that much, and those from the blank were mostly more negative than the measured ones. This layer's mean shift is negative from the blank and positive from the stack with no layer, so the calculation doesn't show which way it moves a threshold.", "threshold_shift_of_all_cells_V": {"mean": -0.056, "standard_error": 0.067, "cells": 123, "mean_from_the_stack_with_no_layer": 0.187}, "r2SCAN": {"vacuum_step_hafnia_less_silica_eV": -2.499, "slab_gap_eV": 2.093, "highest_filled_state_shares": {"O": 0.95, "Si": 0.03, "Hf": 0.0, "Y": 0.02, "Sn": 0.0}, "lowest_empty_state_shares": {"O": 0.58, "Si": 0.03, "Hf": 0.02, "Y": 0.01, "Sn": 0.36}, "threshold_shift_V": 0.555, "largest_force_left_eV_per_angstrom": 3.421, "dopants": {"Sn": {"effective_coordination_number": 5.01, "oxygen_bond_angstrom": 2.051, "share_of_its_oxygens_on_Si": 0.5, "share_of_its_oxygens_on_Hf": 0.46}, "Y": {"effective_coordination_number": 5.71, "oxygen_bond_angstrom": 2.284, "share_of_its_oxygens_on_Si": 0.38, "share_of_its_oxygens_on_Hf": 0.38}}, "Si_O_Si_bridges": 39, "oxygens_on_one_Si": 18, "O_O_bonds": 0}, "structure_from_the_learned_potentials": {"cell_angstrom": [10.5, 10.5, 30.0], "elements": "O O O O O Si Si O Si Si Si Si O O O O O O Si O O O Si O Si Si O Si Si O O O O O O Si O O O O Si O O O O Si Si Si O O O Si Si Si O O O O O O O Si O O O Si O O Si Si O O Hf Hf O Hf Hf O Hf O O O O O Hf O O O O Hf O O Hf Hf Hf Hf Hf O Hf O O Hf Hf O O O O O O O O Hf O O Hf O Hf O O O O O Hf O O Hf O O O O O Hf O O O O Hf O Hf O O O Hf O O O O Y Sn Y O Sn Sn O O O O O Sn Sn O O O O Sn O O", "tags": "11100010101011010011110001001100010111001110101101010011110111000111000021212112221112111112212111112221211122222222222121111112212221112112122211111111111111111111111", "positions_angstrom": [[9.4, 3.511, 11.159], [1.201, 7.877, 10.002], [9.461, 6.497, 10.8], [3.056, 2.138, 5.621], [9.836, 2.84, 7.914], [6.588, 8.017, 8.87], [9.048, 6.166, 15.739], [6.633, 6.939, 7.666], [2.748, 8.192, 9.67], [5.746, 5.693, 7.178], [4.522, 5.109, 13.46], [9.728, 3.36, 6.359], [8.991, 9.841, 10.873], [9.845, 2.761, 16.118], [7.892, 8.933, 8.716], [0.383, 9.186, 12.427], [4.562, 0.267, 6.788], [6.863, 2.815, 7.854], [5.149, 7.592, 11.607], [8.969, 10.104, 17.02], [4.848, 0.543, 11.243], [6.274, 7.451, 10.389], [1.737, 2.535, 6.454], [1.404, 1.349, 7.531], [3.181, 6.99, 7.034], [0.478, 6.42, 10.289], [0.522, 5.616, 8.863], [4.098, 9.515, 7.655], [4.416, 10.234, 12.604], [2.146, 7.823, 13.784], [2.936, 9.624, 8.806], [5.341, 8.984, 8.544], [10.031, 4.957, 6.484], [1.324, 3.064, 12.114], [1.696, 6.51, 6.633], [0.029, 2.407, 11.426], [3.698, 7.906, 10.943], [3.84, 5.624, 14.862], [3.284, 7.019, 8.668], [5.412, 4.876, 8.54], [9.579, 10.127, 12.342], [0.509, 1.726, 10.019], [5.36, 3.863, 14.147], [1.871, 3.975, 7.223], [8.638, 10.009, 13.626], [6.883, 3.196, 6.259], [1.819, 4.55, 12.495], [3.954, 7.922, 17.514], [3.531, 8.483, 6.532], [3.441, 4.476, 12.453], [0.426, 2.668, 5.499], [1.613, 9.314, 13.501], [5.512, 3.273, 8.654], [0.095, 1.511, 8.486], [3.616, 9.23, 18.489], [5.417, 2.12, 16.302], [1.371, 5.614, 11.365], [1.326, 4.904, 13.984], [6.562, 4.777, 6.129], [7.141, 0.769, 9.847], [5.342, 8.875, 12.573], [8.378, 10.276, 9.469], [9.449, 0.382, 8.388], [4.343, 6.039, 6.454], [8.344, 2.953, 5.651], [6.139, 1.476, 10.933], [5.587, 2.819, 10.173], [0.016, 6.759, 15.58], [0.892, 5.282, 7.324], [4.426, 1.811, 6.412], [4.299, 2.592, 7.835], [5.72, 2.302, 5.564], [7.452, 1.887, 24.071], [0.41, 2.88, 20.403], [2.199, 0.743, 24.491], [0.557, 8.3, 20.358], [3.952, 1.894, 24.071], [6.13, 4.642, 17.06], [9.28, 0.338, 18.912], [2.196, 5.997, 24.499], [0.449, 3.147, 22.492], [9.199, 8.437, 24.44], [7.906, 7.398, 18.622], [2.845, 7.744, 16.427], [4.095, 2.816, 20.301], [5.704, 0.743, 24.494], [0.651, 9.779, 18.86], [7.313, 9.984, 18.962], [2.169, 4.315, 20.825], [7.487, 3.086, 20.322], [10.047, 1.222, 12.43], [0.447, 5.672, 22.684], [3.947, 7.147, 24.068], [3.956, 8.305, 20.412], [9.2, 9.805, 22.962], [5.943, 1.023, 17.926], [7.401, 8.426, 20.356], [5.588, 4.322, 20.822], [9.249, 5.819, 19.252], [7.473, 4.78, 19.253], [9.197, 5.995, 24.501], [0.448, 1.89, 24.072], [5.701, 9.808, 22.966], [2.194, 1.828, 20.321], [5.699, 5.999, 24.498], [2.289, 9.553, 20.868], [3.995, 4.224, 18.778], [0.531, 6.841, 18.878], [7.452, 0.422, 22.673], [5.699, 3.185, 24.446], [9.2, 3.182, 24.454], [2.198, 9.811, 22.962], [2.196, 8.438, 24.434], [0.448, 8.398, 22.481], [7.45, 7.144, 24.071], [0.448, 0.425, 22.676], [9.199, 4.554, 22.979], [7.459, 3.145, 22.492], [5.695, 8.439, 24.44], [6.028, 10.057, 16.656], [3.95, 8.399, 22.482], [0.32, 1.742, 18.552], [2.122, 5.588, 19.23], [9.228, 7.173, 20.732], [9.122, 1.825, 20.438], [7.376, 8.684, 17.066], [8.047, 7.433, 15.74], [7.454, 8.394, 22.484], [3.948, 5.671, 22.685], [5.267, 6.261, 12.562], [3.953, 0.425, 22.678], [5.699, 4.559, 22.976], [2.201, 3.184, 24.446], [7.701, 2.245, 18.144], [5.931, 1.888, 20.123], [9.341, 4.365, 20.862], [0.447, 7.146, 24.068], [5.608, 9.497, 20.919], [5.67, 5.596, 18.857], [9.198, 0.738, 24.492], [9.268, 9.648, 20.685], [7.451, 5.671, 22.684], [2.196, 4.558, 22.975], [3.951, 3.147, 22.489], [5.767, 7.098, 20.264], [2.419, 2.067, 17.028], [1.062, 10.221, 14.719], [4.158, 3.861, 16.353], [7.915, 3.636, 16.428], [9.649, 0.618, 15.144], [2.252, 7.041, 20.682], [6.079, 1.959, 14.186], [8.34, 5.106, 11.815], [2.828, 10.021, 12.638], [4.756, 0.584, 13.936], [8.408, 4.942, 14.864], [7.773, 2.086, 15.116], [5.531, 7.538, 17.374], [2.221, 0.59, 18.624], [0.877, 3.303, 17.114], [0.428, 4.275, 18.89], [2.067, 4.949, 16.911], [3.738, 6.749, 18.719], [6.822, 1.937, 12.311], [1.922, 6.447, 15.164], [4.105, 1.274, 18.793], [9.047, 5.291, 17.204]]}, "structure_after_r2SCAN": {"cell_angstrom": [10.5, 10.5, 30.0], "elements": "O O O O O Si Si O Si Si Si Si O O O O O O Si O O O Si O Si Si O Si Si O O O O O O Si O O O O Si O O O O Si Si Si O O O Si Si Si O O O O O O O Si O O O Si O O Si Si O O Hf Hf O Hf Hf O Hf O O O O O Hf O O O O Hf O O Hf Hf Hf Hf Hf O Hf O O Hf Hf O O O O O O O O Hf O O Hf O Hf O O O O O Hf O O Hf O O O O O Hf O O O O Hf O Hf O O O Hf O O O O Y Sn Y O Sn Sn O O O O O Sn Sn O O O O Sn O O", "tags": "11100010101011010011110001001100010111001110101101010011110111000111000021212112221112111112212111112221211122222222222121111112212221112112122211111111111111111111111", "positions_angstrom": [[9.742, 3.661, 11.699], [1.335, 7.903, 10.083], [9.714, 6.608, 10.997], [3.056, 2.138, 5.621], [9.836, 2.84, 7.914], [6.588, 8.017, 8.87], [9.608, 6.546, 15.521], [6.633, 6.939, 7.666], [2.875, 8.218, 9.676], [5.746, 5.693, 7.178], [4.926, 5.081, 13.253], [9.728, 3.36, 6.359], [9.028, 9.836, 10.9], [10.366, 3.104, 15.863], [7.892, 8.933, 8.716], [0.48, 9.13, 12.426], [4.562, 0.267, 6.788], [6.863, 2.815, 7.854], [5.304, 7.694, 11.597], [9.557, 10.493, 16.768], [5.025, 0.55, 11.213], [6.412, 7.557, 10.419], [1.737, 2.535, 6.454], [1.404, 1.349, 7.531], [3.181, 6.99, 7.034], [0.645, 6.458, 10.221], [0.522, 5.616, 8.863], [4.098, 9.515, 7.655], [4.574, 10.348, 12.596], [2.52, 7.792, 13.368], [2.936, 9.624, 8.806], [5.341, 8.984, 8.544], [10.031, 4.957, 6.484], [1.706, 2.913, 12.153], [1.696, 6.51, 6.633], [0.318, 2.383, 11.488], [3.837, 7.932, 10.937], [4.096, 5.57, 14.572], [3.284, 7.019, 8.668], [5.412, 4.876, 8.54], [9.682, 10.08, 12.336], [0.538, 1.84, 10.008], [5.835, 3.941, 13.939], [1.871, 3.975, 7.223], [8.838, 10.194, 13.716], [6.883, 3.196, 6.259], [2.22, 4.456, 12.266], [4.601, 8.353, 17.162], [3.531, 8.483, 6.532], [3.791, 4.455, 12.284], [0.426, 2.668, 5.499], [1.839, 9.293, 13.332], [5.512, 3.273, 8.654], [0.095, 1.511, 8.486], [4.272, 9.666, 18.11], [5.997, 2.433, 16.16], [1.557, 5.38, 11.116], [1.378, 5.144, 13.57], [6.562, 4.777, 6.129], [7.238, 0.812, 9.801], [5.399, 8.912, 12.673], [8.411, 10.256, 9.466], [9.449, 0.382, 8.388], [4.343, 6.039, 6.454], [8.344, 2.953, 5.651], [6.282, 1.52, 10.9], [5.641, 2.842, 10.192], [0.568, 7.129, 15.426], [0.892, 5.282, 7.324], [4.426, 1.811, 6.412], [4.299, 2.592, 7.835], [5.72, 2.302, 5.564], [8.051, 2.48, 23.742], [0.947, 3.412, 20.149], [2.798, 1.336, 24.162], [1.11, 8.78, 20.039], [4.55, 2.487, 23.742], [6.689, 4.992, 16.741], [9.812, 0.829, 18.642], [2.795, 6.59, 24.17], [1.047, 3.74, 22.163], [9.798, 9.03, 24.111], [8.517, 7.853, 18.291], [3.605, 8.085, 15.973], [4.66, 3.342, 20.051], [6.302, 1.336, 24.165], [1.182, 10.236, 18.556], [7.858, 10.414, 18.644], [2.76, 4.885, 20.493], [8.067, 3.579, 20.069], [10.36, 1.117, 12.38], [1.045, 6.265, 22.355], [4.545, 7.74, 23.739], [4.593, 8.804, 20.07], [9.798, 10.398, 22.633], [6.486, 1.32, 17.812], [7.981, 8.889, 20.054], [6.166, 4.873, 20.472], [9.803, 6.308, 18.944], [8.062, 5.214, 18.915], [9.795, 6.588, 24.172], [1.047, 2.483, 23.742], [6.299, 10.401, 22.637], [2.748, 2.399, 20.094], [6.297, 6.592, 24.169], [2.924, 10.166, 20.422], [4.56, 4.675, 18.461], [1.075, 7.313, 18.568], [8.05, 1.015, 22.344], [6.297, 3.778, 24.117], [9.799, 3.775, 24.125], [2.797, 10.404, 22.633], [2.794, 9.031, 24.105], [1.047, 8.991, 22.152], [8.048, 7.737, 23.742], [1.047, 1.018, 22.347], [9.797, 5.147, 22.65], [8.057, 3.738, 22.163], [6.294, 9.032, 24.111], [6.681, 10.534, 16.3], [4.548, 8.992, 22.153], [0.887, 2.19, 18.339], [2.69, 6.102, 18.891], [9.801, 7.666, 20.419], [9.693, 2.331, 20.19], [7.983, 9.113, 16.701], [8.525, 7.704, 15.45], [8.052, 8.987, 22.155], [4.547, 6.264, 22.356], [5.58, 6.298, 12.435], [4.551, 1.018, 22.349], [6.298, 5.152, 22.647], [2.8, 3.778, 24.117], [8.294, 2.551, 17.906], [6.494, 2.409, 19.871], [9.918, 4.907, 20.544], [1.046, 7.739, 23.739], [6.2, 10.015, 20.559], [6.255, 6.016, 18.552], [9.796, 1.331, 24.163], [9.827, 10.152, 20.363], [8.05, 6.264, 22.356], [2.795, 5.151, 22.646], [4.55, 3.74, 22.16], [6.356, 7.583, 19.918], [2.958, 2.487, 16.808], [1.36, 10.076, 14.662], [4.636, 4.07, 16.218], [8.373, 3.87, 16.26], [10.172, 0.953, 14.943], [2.846, 7.607, 20.306], [6.477, 1.941, 14.177], [10.087, 5.339, 12.711], [2.967, 10.186, 12.529], [4.931, 0.772, 13.883], [9.168, 5.363, 14.418], [8.273, 2.491, 14.764], [6.173, 7.968, 17.05], [2.788, 0.988, 18.574], [1.381, 3.654, 16.908], [0.972, 4.747, 18.575], [2.529, 5.34, 16.63], [4.343, 7.186, 18.358], [7.068, 1.887, 12.251], [2.443, 6.727, 15.004], [4.643, 1.718, 18.622], [9.51, 5.568, 16.858]]}, "run_times": ["melt and quench of 2 cells with the learned potential PET-MAD, 64 runs (167 atoms): 2,192 to 5,399 s each on 4 vCPUs (AMD EPYC, Intel Xeon).", "r²SCAN relaxation, 127 runs (167 atoms): 117 to 1,279 s each on 16 vCPUs (AMD EPYC, Intel Xeon).", "HSE06 single point, 4 runs (167 atoms): 496 to 995 s each on 16 vCPUs (AMD EPYC, Intel Xeon)."]}